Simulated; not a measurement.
{"property": "core-level binding energies and their shifts (XPS)", "surface": "bare Si(100), with buckled dimers (p(2×2))", "species": "N2H4 (hydrazine), after a reaction on the surface. It is split into 2 × NH2 (bonded to the surface's Si). Within the adsorbate 1 N–N bond opened.", "structure_from": "r²SCAN+rVV10 in our DFT code relaxed it, after a search with a learned potential. That search was for the whole adsorbate and met this product on the way, so other products may lie lower, and the barrier to it wasn't calculated. In that functional it lies at -4.66 eV from the clean slab and the free adsorbate.", "series": ["Core levels of the products of the adsorption of N2H4 on the bare (100) faces of group IV, changing the crystal", "Core levels of the products of the adsorption of N2H4 on Si(100), changing how the surface is ended"], "slab": "The slab was cut from the bulk crystal, with 7 atomic layers and an H-capped back. The lowest 2 layers and their H are held. Here its cell has 56 Si, 20 H and 2 N in all, on 1.18 nm², which makes 0.85 of the added species per nm². The p(2×2) buckling stands in for the real face's closely related c(4×2).", "definition": "A binding energy is the energy that takes one electron out of that atom's core shell, with the other electrons relaxed and the nuclei held, as in the main line of an X-ray photoelectron spectrum (XPS). It counts from the clean face's vacuum level, with the substrate's own lines held where they are on the clean face, as spectra are aligned in practice. A measured spectrum counts from the sample's Fermi level, and so lies several eV lower, so it's the distances between the lines here, the substrate's included, that compare with one. A shift is this line less the other, so that a positive one is a higher binding energy. Its initial-state part is the change in the depth of the shell's Kohn–Sham level without a hole, and its final-state part is the rest, which is negative where the hole is better screened. Satellites, multiplets and vibrations are left out.", "method": "Plane-wave PAW DFT in VASP 6.6.1, in r²SCAN, HSE06 and PBEsol, all on that one structure, with a cutoff of 450 eV, real-space projectors, Gaussian smearing of 0.05 eV, a shifted 2×2 mesh, and the Coulomb kernel cut off across the vacuum. The PAW files are Si_GW, H and N_GW. Each energy is the difference of two self-consistent total energies, with and without the hole (ΔSCF). The hole is spherical and has no spin, and the rest of the core is frozen. The runs have no spin. The electron leaves the slab. Our own classical correction turns the thin slab, with a hole in every cell, into a thick solid with one hole. It treats the hole as a charge in a layered dielectric (after Komsa and Pasquarello, Phys. Rev. Lett. 110, 095505, 2013), whose permittivity is the slab's own answer to a field in r²SCAN. With a hole the bands' fillings are held, with few or no empty bands, so VASP's warnings of too few bands and of their order are expected. The energy is minimised until a step gains under 3 meV, or for at most 16 steps (twice, if those still gain over 30), in PBEsol from the ground state's orbitals, and then in each other functional from the last one's. That aims at the state which grows out of the ground state, though where the hole pulls an empty level down, electrons can drift into it. HSE06 took one point of that mesh, plus r²SCAN's change from there to the whole mesh. Charges are Bader's, from critic2, and count the hole's own. They're only a rough guide to a shift, since a hole makes its atom's basin swell, and the border between two atoms of one element moves easily. So a species' gain of Bader electrons overstates what the hole draws from the slab, most of all where its atom is bonded to the surface. A bond here is a distance within about 0.4 Å of the sum of two covalent radii.", "scale": "The calculation gives only differences, so each functional is made to match one measured line of each element, which no shift depends on: N 1s at 405.52 eV in NH3 gas (as given by Jana and Herbert, 2023); Si 2p3/2 at 107.1 eV in SiH4 gas (our estimate from the 107.3 eV that Ozaki et al., 2016 give for Si 2p, which we take for the doublet's centre).", "known_errors": "Our lab check was on bare and ended faces of Si, Ge, diamond and SiC, small organic molecules on Si and Ge, and bare III–V faces. r²SCAN missed 31 measured shifts between two lines of one element in one sample by 0.12 eV on average, or 25% of their mean size (HSE06 by 0.12 eV and PBEsol by 0.14 eV), and by 0.6 at most, and had the right sign in 24 of the 25 of 0.2 eV or more. It missed 6 distances between lines of unlike elements by 0.17 eV on average, or 0.06% (HSE06 by 0.16 eV and PBEsol by 0.24 eV), and by 0.3 at most. In a change of those from one species or surface to another it missed by 0.23 eV, or 25% of the changes' mean size. That met our own marks. On the molecules by which we chose the PAW files, r²SCAN's shifts differed on average from those of all-electron PySCF, whose whole core relaxes, by 0.04 eV for N (1%; 8 molecules; 0.02 eV in the final-state part alone) and 0.18 eV for Si (7%; 6 molecules; 0.11 eV in the final-state part alone). In tests on a few insulators and semiconductors, a line moved by 0.03 eV on average and 0.16 at most with the holes twice as far apart, at the same coverage (21 holes, in PBEsol); by 0.03 eV on average and 0.10 at most with a thicker slab (9 holes, in PBEsol); by 0.01 eV on average and 0.08 at most with a finer k-mesh (15 holes, in PBEsol); by 0.03 eV on average and 0.13 at most with a cutoff of 600 eV and exact projectors (9 holes, in r²SCAN). No shift of a surface species from a free molecule was checked against measurements, and such a one also has the error of the face's vacuum level. The lines are for this coverage, and include the field of the species in the other cells. In three PBEsol tests outside metals, a quarter of the coverage moved a line by 0.14 to 0.37 eV, or 14 to 27% of the species' change to the vacuum level. A line also depends on its structure: bonds 0.02 Å shorter moved one molecule's Hf 4f by 0.22 eV.", "substrate": {"about": "Its own lines are of a hole on one atom near the clean slab's middle, which is only 4 Å under its outermost atoms, moved by their initial-state shifts to the mean of that element's atoms there.", "binding_energy_eV": {"Si 2p3/2": {"r²SCAN": 104.24, "HSE06": 104.29, "PBEsol": 104.34}}, "standard_deviation_of_those_atoms'_levels_in_r²SCAN_eV": {"Si": 0.17}, "electronic_permittivity_in_the_slab's_middle_in_r²SCAN": 12.6, "change_of_the_vacuum_level_from_the_clean_face's_in_r²SCAN_eV": -0.57}, "lines": [{"line": "N 1s", "atom": "N1", "which_is": "N in NH2, bonded to 2 H, and to Si of the surface", "atoms_like_it_with_itself": 2, "bond_lengths_ang": {"H": [1.01, 1.01], "surface Si": [1.71]}, "height_over_the_clean_face's_outermost_heavy_atom_ang": 1.5, "binding_energy_eV": {"r²SCAN": 403.26, "HSE06": 403.21, "PBEsol": 403.22}, "shifts": [{"from": "free N2H4's N bonded to 2 H and N", "eV": {"r²SCAN": -2.7, "HSE06": -2.78, "PBEsol": -2.78}, "initial-state_part_in_r²SCAN_eV": 0.08, "final-state_part_in_r²SCAN_eV": -2.78}], "in_r²SCAN": {"bader_charge_without_and_with_the_hole_e": [-1.64, -1.41], "species'_gain_of_bader_electrons_with_the_hole": 0.24, "correction_for_the_hole's_images_already_included_eV": 2.63}}, {"line": "Si 2p3/2", "atom": "Si2", "which_is": "surface Si bonded to 3 Si, and to N of the species", "atoms_like_it_with_itself": 2, "bond_lengths_ang": {"Si": [2.36, 2.36, 2.41], "species N": [1.73]}, "height_over_the_clean_face's_outermost_heavy_atom_ang": -0.3, "binding_energy_eV": {"r²SCAN": 104.67, "HSE06": 104.7, "PBEsol": 104.72}, "shifts": [{"from": "the substrate's own line", "eV": {"r²SCAN": 0.42, "HSE06": 0.41, "PBEsol": 0.38}, "initial-state_part_in_r²SCAN_eV": 0.07, "final-state_part_in_r²SCAN_eV": 0.35}], "in_r²SCAN": {"bader_charge_without_and_with_the_hole_e": [0.95, -0.31], "range_of_the_like_atoms'_initial-state_shifts_from_this_one_eV": [0.0, 0.18], "correction_for_the_hole's_images_already_included_eV": 2.31}}], "agreement_of_the_functionals": {"shifts_whose_sign_they_agree_on": 2, "shifts_whose_sign_they_disagree_on": 0, "their_mean_span": "0.06 eV, or 4% of the shifts' mean size"}, "clean_face's_top_atoms'_binding_energies_in_r²SCAN_eV": ["Si bonded to 3 Si, 0.0 Å deep: 103.74", "Si bonded to 4 Si, 1.5 Å deep: 104.27", "Si bonded to 3 Si, 0.7 Å deep: 104.46"], "structure": {"about": "In Å, with z along the outward normal. The atoms with lines are numbered, and the rest of the species and the slab's nearest atoms follow.", "cell_ang": [[10.872, 0.0, 0.0], [0.0, 10.872, 0.0], [0.0, 0.0, 22.0]], "atoms": ["N1 0.00 0.00 0.00", "Si2 -2.04 1.93 -1.73", "N -2.46 2.30 -0.09", "H -3.39 2.11 0.24", "H -2.07 3.12 0.35", "H -0.67 0.35 0.67", "H 0.58 -0.73 0.38", "Si -0.32 0.23 -1.67", "Si -1.00 3.67 -2.92", "Si -3.78 0.89 -2.92", "Si 1.51 1.03 -2.94", "Si -1.13 -1.61 -2.93", "Si -2.47 -0.33 -4.44", "Si 0.22 2.36 -4.44"]}, "run_times": ["the ground state of a slab in VASP, in PBEsol and then r²SCAN, with its answer to a field (78 atoms): 303 s on 16 vCPUs (AMD EPYC).", "the ground state of a slab in VASP, in PBEsol and then r²SCAN and then HSE06 (78 atoms): 381 s on 16 vCPUs (AMD EPYC).", "a core hole of a slab in VASP, in PBEsol and then r²SCAN, 2 runs (78 atoms): 156 to 168 s each on 16 vCPUs (Intel Xeon).", "a core hole of a slab in VASP, in PBEsol and then r²SCAN and then HSE06, 2 runs (78 atoms): 211 to 228 s each on 16 vCPUs (AMD EPYC)."]}